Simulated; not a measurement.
{"formula": "CaZn2Ga6", "space_group": "P4/mmm", "property": "plasma frequency and Fermi velocity", "method": {"name": "r²SCAN", "program": "The DFT code and BoltzTraP2 26.3.1", "known_error": "In our tests on 28 metals, its plasma frequencies missed the measured ones by 13% in the median and were mostly too high, most of all in the magnets Fe and FeSn, at 1.7 and 2.6 times the measured."}, "notes": ["BoltzTraP2 interpolated the bands from 1904 irreducible k-points. The sums over the Fermi surface are at 300 K, without spin–orbit coupling. The plasma frequency is Drude's, unscreened. All electrons are taken to have one mean free path λ, which isn't calculated. Correlations that make electrons heavier are left out."], "values": {"plasma_frequency_eV": 7.15, "rms_fermi_velocity_1e5_m_per_s": 9.23, "resistivity_times_mean_free_path_1e-16_ohm_m2": 9.53, "lowest_plasma_frequency_eV": 5.11, "highest_plasma_frequency_eV": 7.98, "resistivity_times_mean_free_path_along_best_axis_1e-16_ohm_m2": 7.86, "resistivity_times_mean_free_path_along_worst_axis_1e-16_ohm_m2": 16.6}, "structure": {"cell": {"a": 4.124, "c": 9.75}, "sites": [["Ca", "1a", 0, 0, 0], ["Zn", "2h", 0.5, 0.5, 0.1252], ["Ga", "1b", 0, 0, 0.5], ["Ga", "1d", 0.5, 0.5, 0.5], ["Ga", "4i", 0, 0.5, 0.2863]], "relaxed_in": "r²SCAN", "starting_structure": "a calculated one from the Alexandria database"}, "ground_state": {"method": "r²SCAN", "program": "dft", "energy_above_hull_meV_per_atom": 157, "magnetic_order": "none"}, "notes_on_the_results": {"notes": ["The plasma frequency is 7.98 eV in the ab plane and 5.11 along c, with a root mean square of 7.15. On their own k-mesh, these sums have 0.42 states per eV and atom at the Fermi level.", "The resistivity times λ is 7.86 × 10⁻¹⁶ Ω m² in the ab plane and 16.6 along c, with a harmonic mean of 9.53."]}, "run_times": {"this_property": ["r²SCAN single point with band energies, 2 runs (9 atoms, 256 k-points): 20 s (bands at 56 k-points) and 23 s (bands at 126 k-points) on 4 vCPUs (AMD EPYC).", "r²SCAN single point with band energies, 8 runs (9 atoms, 256 k-points): from 8 s to 29 s (both of those: bands at 320 k-points) on 16 vCPUs, summing to 1.9 min.", "BoltzTraP2, band interpolation and Boltzmann transport, 5 runs (9 atoms, 7 bands): from 8 s (56 irreducible k-points) to 37 s (1,904 irreducible k-points) on 4 vCPUs (AMD EPYC), summing to 80 s.", "Together these used 39 vCPU-minutes."]}}